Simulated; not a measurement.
{"formula": "CsRbPbSe2", "space_group": "C2/m", "property": "Bader charges", "method": {"name": "r²SCAN+rVV10, with Bader's analysis of the density", "program": "our DFT code", "known_error": "In our tests on over 100 crystals, our DFT code's and VASP's mean charges of an element differed by 0.01 e in the median, and by about 0.3 e at most, in perchlorates, where our DFT code's match a calculation with all the electrons."}, "notes": ["Sites are numbered by element in the order of the structure's list, and are given only where an element's atoms differ by 0.05 e or more.", "A Bader charge is not an oxidation state: in a salt it's usually smaller, and in an alloy it also counts how the atoms share the space.", "Our own script averages the atoms' charges, and gives any maximum of the density on a bond between two like atoms of a non-metal or metalloid to those atoms.", "The values leave out spin–orbit coupling."], "caution": "The crystal's structure or ground state is in some doubt; see the notes after the results.", "structure": {"cell": {"a": 17.493, "b": 4.57, "c": 11.601, "beta": 101.32}, "sites": [["Cs", "4i", 0.1264, 0, 0.1198], ["Rb", "4i", 0.1623, 0, 0.5703], ["Pb", "4i", 0.4908, 0, 0.3362], ["Se", "4i", 0.0612, 0, 0.8077], ["Se", "4i", 0.3541, 0, 0.6505]], "relaxed_in": "r²SCAN+rVV10", "starting_structure": "a calculated one from the Alexandria database"}, "values": {"mean_charges_e": {"Cs": 0.79, "Rb": 0.79, "Pb": 0.62, "Se": -1.1}, "charges_of_unlike_sites_e": {"Se1": -1.04, "Se2": -1.15}, "mean_basin_volumes_Å3": {"Cs": 40.9, "Rb": 30.4, "Pb": 35.1, "Se": 45.5}}, "ground_state": {"method": "r²SCAN+rVV10", "program": "our DFT code", "energy_above_hull_meV_per_atom": 87, "magnetic_order": "none"}, "notes_on_the_results": {"notes": ["The basins leave out 13% of the cell, where the density is under 0.001 electrons per bohr³.", "The remaining notes are on the crystal's structure and ground state.", "Spin–orbit coupling narrows the gap in r²SCAN+rVV10 little, if at all. In our tests on such compounds of Pb, Bi or Po, that gap was typically 20 to 30% narrower than HSE06's, which may itself be too wide."]}, "run_times": {"this_property": ["Our DFT code, r²SCAN+rVV10 single point with Bader charges (10 atoms, 108 k-points): 14 s on 16 vCPUs (Intel Xeon)."]}}